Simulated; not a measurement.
{"formula": "Zr2ON2", "space_group": "P1", "property": "point defect", "of": {"defect": "N vacancy", "site": ["N", "1a", 0.4851, 0.7976, 0.5154]}, "method": {"name": "DD-RSH-CAM supercell at one k-point, with the atoms held where r²SCAN left them after a search in PBEsol, and corrected for its size", "program": "VASP 6.6.1, with our DFT code for the band gap and the permittivities, and pydefect 0.10.1 for the correction", "known_error": "Seven anion vacancies' levels were 0.2 eV from measured ones on average."}, "notes": ["VASP then ran DD-RSH-CAM on three of the defect's structures and on the perfect cell, with the atoms held. Those are the states that were stable in r²SCAN or might become so, and the hybrid hasn't tested any other charge. The valence-band top is the perfect cell's highest level, moved by r²SCAN's step from its k-point to the true top, and the gap of 2.9 eV is DD-RSH-CAM's by our DFT code. DD-RSH-CAM's share of exact exchange falls from 100% at short range to 14% at long range, which is the inverse of the crystal's electronic permittivity, and is half way between at 0.3 Å. Where a band edge is made of d levels whose shell isn't full, DD-RSH-CAM's gap can be far too wide: by 1 to 3 eV in the monoxides from MnO to NiO (Liu et al., 2020, J. Phys.: Condens. Matter 32, 015502). In our tests it is 0.7 eV too wide in TiO₂, whose shell is empty, and in LiCoO₂, whose cobalt has no moment, it is 6.5 eV where HSE06 gives 4.2.", "The remaining notes are on the crystal's structure and ground state.", "The gap in r²SCAN is typically 20 to 30% too narrow, by our tests."], "caution": "Some of these results are doubtful; see the notes after them.", "structure": {"cell": {"a": 8.784, "b": 8.788, "c": 8.79, "alpha": 109.63, "beta": 109.41, "gamma": 109.35}, "sites": [["Zr", "1a", 0, 0, 0], ["Zr", "1a", 0.0012, 0.4944, 0.5106], ["Zr", "1a", 0.0302, 0.2719, 0.8198], ["Zr", "1a", 0.21, 0.2385, 0.5383], ["Zr", "1a", 0.2387, 0.0142, 0.7858], ["Zr", "1a", 0.2442, 0.5279, 0.2992], ["Zr", "1a", 0.2882, 0.8159, 0.0389], ["Zr", "1a", 0.4627, 0.7696, 0.749], ["Zr", "1a", 0.4892, 0.0564, 0.5672], ["Zr", "1a", 0.5119, 0.5708, 0.0764], ["Zr", "1a", 0.529, 0.2729, 0.3287], ["Zr", "1a", 0.7157, 0.7443, 0.5426], ["Zr", "1a", 0.7391, 0.5291, 0.7797], ["Zr", "1a", 0.7413, 0.0186, 0.2923], ["Zr", "1a", 0.7876, 0.3154, 0.0439], ["Zr", "1a", 0.9616, 0.7697, 0.2564], ["O", "1a", 0.0242, 0.7512, 0.0315], ["O", "1a", 0.2342, 0.5567, 0.0456], ["O", "1a", 0.2908, 0.3005, 0.824], ["O", "1a", 0.4725, 0.4809, 0.2714], ["O", "1a", 0.5227, 0.0641, 0.8366], ["O", "1a", 0.7342, 0.2477, 0.2363], ["O", "1a", 0.7813, 0.2852, 0.7797], ["O", "1a", 0.9894, 0.0372, 0.2551], ["N", "1a", 0.0071, 0.2542, 0.0601], ["N", "1a", 0.0186, 0.5684, 0.2999], ["N", "1a", 0.2052, 0.7559, 0.7557], ["N", "1a", 0.2159, 0.9833, 0.5178], ["N", "1a", 0.2618, 0.49, 0.5256], ["N", "1a", 0.2816, 0.0721, 0.0606], ["N", "1a", 0.4769, 0.3012, 0.5524], ["N", "1a", 0.4851, 0.7976, 0.5154], ["N", "1a", 0.5129, 0.0191, 0.324], ["N", "1a", 0.5205, 0.7866, 0.0185], ["N", "1a", 0.7003, 0.5104, 0.012], ["N", "1a", 0.72, 0.7672, 0.8053], ["N", "1a", 0.7611, 0.7989, 0.3323], ["N", "1a", 0.7878, 0.5335, 0.556], ["N", "1a", 0.974, 0.2637, 0.5613], ["N", "1a", 0.9777, 0.9957, 0.742]], "relaxed_in": "r²SCAN", "starting_structure": "a calculated one from the Materials Project"}, "values": {"host_band_gap_eV": 2.94, "stable_charges": [3, 2, 1, 0], "further_charges_may_be_stable": true, "transition_levels": [{"charges": "+3/+2", "above_valence_band_eV": 1.75, "below_conduction_band_eV": 1.19}, {"charges": "+2/+1", "above_valence_band_eV": 2.19, "below_conduction_band_eV": 0.75}, {"charges": "+1/0", "above_valence_band_eV": null, "below_conduction_band_eV": null}]}, "ground_state": {"method": "r²SCAN", "program": "our DFT code", "energy_above_hull_meV_per_atom": 0, "magnetic_order": "none"}, "notes_on_the_results": {"notes": ["Charges from +3 to +1 were calculated, in a supercell of 80 atoms whose images lie 10.1 Å apart. There, at one mean-value k-point, away from Γ, VASP relaxed seven defect structures with PBEsol, and then, with r²SCAN, the best at each charge that the defect held. A relaxation stops, often at its first step in the second functional, once it is predicted to gain under 4 meV more in the first or 8 meV in the second, and that gain is counted. One that runs out of steps may have up to 50 meV left. The size correction (after Kumagai and Oba) uses a static permittivity of 26 to 30 by axis. Of three sites it is on the one that is lowest at a charge of +3, by 0.34 and 0.93 eV in PBEsol. Its other charges were started only there, and on another site its levels may differ. Of the 16 sites that N has, only three were calculated.", "As the Fermi level rises through the gap, the defect's charge goes from +3 to +2, then +1, then 0. (+3/+2) lies 1.75 eV above the valence-band top and 1.19 eV below the conduction-band bottom. (+2/+1) lies 2.19 eV above the valence-band top and 0.75 eV below the conduction-band bottom. (+1/0) isn't settled: at a charge of 0, its electron might trap itself in so polar a crystal, and no distortion that would trap it was calculated. It isn't known whether the defect can turn negative.", "Counting from the valence-band top, the study from r²SCAN's energies, in HSE06's gap of 2.6 eV, has (+3/+2) at 1.51 eV; (+2/+1) at 2.03 eV; (+1/0) not settled. That puts (+3/+2) 1.14 eV and (+2/+1) 0.62 eV below HSE06's conduction-band bottom.", "At a charge of +3, its 4 nearest Zr (at first 2.15 to 2.21 Å away) move about 0.25 Å outwards. At a charge of +2, with one unpaired electron and 54% of the atoms' spin on four Zr, its 4 nearest Zr (at first 2.15 to 2.21 Å away) move about 0.15 Å outwards. At a charge of +1, its 4 nearest Zr (at first 2.15 to 2.21 Å away) move about 0.1 Å outwards.", "Another form of this crystal is 2 meV per atom lower, so this one may be unstable to a distortion that this supercell can't hold."]}, "run_times": {"this_property": ["Our DFT code, r²SCAN DFPT permittivity and Born charges with their ground state (40 atoms, 3×3×3 k-mesh, further k-points of its own for the field's response): 77 s on 16 vCPUs (Intel Xeon).", "Our DFT code, RPA@r²SCAN dielectric matrix at one q-point with its ground state (40 atoms, 1 k-point, 2,180 empty bands, 100 eV screening cutoff): 62 s on 16 vCPUs (Intel Xeon).", "Our DFT code, DD-RSH-CAM single point (40 atoms, 3×3×3 k-mesh): 7.8 min on 32 vCPUs (Intel Xeon).", "Our DFT code, DD-RSH-CAM's screened stand-in single point with band energies (40 atoms, 3×3×3 k-mesh, bands at 2 k-points): 10 min on 32 vCPUs (Intel Xeon).", "Our DFT code, r²SCAN single point (40 atoms, 3×3×3 k-mesh): 23 s on 16 vCPUs (Intel Xeon).", "Our DFT code, HSE06 single point with band energies (40 atoms, 3×3×3 k-mesh, bands at 2 k-points): 7.7 min on 32 vCPUs (Intel Xeon).", "Our DFT code, r²SCAN single point with band energies (40 atoms, 48 k-points, bands at 4 k-points): 19 s on 16 vCPUs (Intel Xeon).", "Our DFT code, r²SCAN DFPT Γ-point phonons, permittivity and Born charges with their ground state (40 atoms, 3×3×3 k-mesh, further k-points of its own for the field's response): 8.4 min on 16 vCPUs (Intel Xeon).", "pydefect, finite-size charge corrections, 13 runs: 2 to 4 s each on 4 vCPUs, summing to 32 s.", "Its runs, timed or not, include those on the perfect crystal, and the semilocal search for the defect's structures."]}}